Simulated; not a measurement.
{"formula": "Ag2In2GeSe6", "space_group": "Cc", "property": "relaxed structure and ground state", "method": {"name": "MS2", "program": "VASP 6.6.1", "in_general": "The crystal is relaxed with density functional theory in VASP, a plane-wave PAW code, using MS2, a meta-GGA functional, with spin. DFT starts from a learned potential's guess (PET-MAD or PET-OMat) where that lies near the starting structure, and from the starting structure too where the guess goes far. A few collinear magnetic orders are tried wherever a moment survives, and the relaxation keeps the starting symmetry unless such an order lowers it. All this is at 0 K, for perfectly ordered crystals, without zero-point energy, spin–orbit coupling, a Hubbard U or long-range dispersion forces. VASP gives the energies, forces and stresses, and our own optimiser moves the atoms and the cell, with the stress corrected for the finite cutoff. In our tests, runs on one structure settled in states up to 0.17 eV per atom apart, and volumes were up to 8% too small."}, "values": {"volume_Å3_per_atom": 26.35, "density_g_per_cm3": 5.68, "formation_energy_eV_per_atom": -0.329, "band_gap_eV": 0.65, "least_direct_gap_eV": 0.65, "magnetic_order": "none"}, "structure": {"cell": {"a": 12.808, "b": 7.552, "c": 12.727, "beta": 109.64}, "sites": [["Ag", "4a", 0, 0.0932, 0], ["Ag", "4a", 0.2043, 0.2848, 0.666], ["In", "4a", 0.021, 0.4043, 0.31], ["In", "4a", 0.3426, 0.0633, 0.0085], ["Ge", "4a", 0.2735, 0.2346, 0.2494], ["Se", "4a", 0.014, 0.2578, 0.4945], ["Se", "4a", 0.1971, 0.01, 0.8075], ["Se", "4a", 0.1969, 0.2611, 0.0562], ["Se", "4a", 0.227, 0.4848, 0.3332], ["Se", "4a", 0.3933, 0.2342, 0.6209], ["Se", "4a", 0.4656, 0.2433, 0.2965]], "relaxed_in": "MS2", "starting_structure": "a measured one from the Crystallography Open Database", "before_relaxation": {"space_group": "Cc", "cell": {"a": 12.692, "b": 7.492, "c": 12.644, "beta": 109.5}, "sites": [["Ag", "4a", 0, 0.089, 0], ["Ag", "4a", 0.2027, 0.2947, 0.6597], ["In", "4a", 0.0205, 0.408, 0.3071], ["In", "4a", 0.3399, 0.0632, 0.0055], ["Ge", "4a", 0.2725, 0.2355, 0.2483], ["Se", "4a", 0.0091, 0.2639, 0.4894], ["Se", "4a", 0.1941, 0.0089, 0.8058], ["Se", "4a", 0.1966, 0.2661, 0.0553], ["Se", "4a", 0.2254, 0.4864, 0.3328], ["Se", "4a", 0.3925, 0.23, 0.62], ["Se", "4a", 0.4647, 0.2465, 0.294]]}}, "measured": ["Measured at an unlisted temperature: a = 12.692 Å, b = 7.492 Å, c = 12.644 Å and β = 109.50° (Krykhovets et al., Journal of Alloys and Compounds, 1999; COD 1509808). The relaxed volume is 2.3% larger. In the measured cell, the relaxed fractional coordinates put every atom within 0.09 Å of its measured place."], "notes_on_the_results": {"notes": ["Relaxed Ag₂In₂GeSe₆: space group Cc, 22 atoms in the primitive cell, 26.35 Å³ per atom, 5.68 g/cm³", "Neighbours: Ag1 has 5 Se (4 at 2.66 to 2.77 and 1 at 3.48 Å) [distorted AgSe₅ trigonal bipyramid; 1 more Se at 3.96 Å]. Ag2 has 4 Se at 2.68 to 2.77 Å [AgSe₄, with angles of 89 to 121°]. In1 and In2 have 4 Se at 2.62 to 2.65 Å [InSe₄, with angles of 89 to 119°]. Ge has 4 Se (1 at 2.32, 2 at 2.33 and 1 at 2.34 Å) [GeSe₄ tetrahedron, angles 106 to 118°]. Se1 and Se5 have 2 In at 2.62 to 2.63 Å and 2 Ag at 2.66 to 2.71 Å. Se2, Se3 and Se6 have 1 Ge at 2.32 to 2.33 Å, 1 In at 2.62 to 2.65 Å and 1 Ag at 2.70 to 2.77 Å. Se4 has 1 Ge at 2.34 Å, 1 In at 2.63 Å and 2 Ag at 2.69 and 3.48 Å. The shortest In–Ge distance is 3.70 Å, Ag–Ge 3.75 Å, In–In 3.94 Å and Ag–Ag 3.97 Å.", "Formation energy: −0.329 eV per atom, from fcc Ag (space group Fm-3m), tetragonal In (space group I4/mmm), Ge (space group Fd-3m) and trigonal Se (space group P3_121).", "Magnetism: no moments survive from a start with parallel spins.", "Band gap (MS2): 0.65 eV, direct, at Γ."]}, "run_times": {"this_calculation": ["The learned potential PET-MAD, first guess at the structure, which DFT may not use (22 atoms): 12 s on 4 vCPUs (Intel Xeon).", "VASP, MS2 single point, 2 runs (22 atoms): 7.8 min (15 k-points, spin-polarised, light settings) and 11 min (32 k-points) on 16 vCPUs (AMD EPYC).", "The learned potential PET-OMat, finite-difference Hessian to precondition DFT's relaxation (22 atoms): 12 s on 4 vCPUs (Intel Xeon).", "VASP, MS2 relaxation (22 atoms, 18 k-points, 3 steps): 20 min on 16 vCPUs (AMD EPYC).", "VASP, MS2 single point with band energies (22 atoms, 32 k-points, bands at 91 k-points): 52 min on 16 vCPUs (AMD EPYC).", "Together these used 24 vCPU-hours."]}}